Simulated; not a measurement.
{"formula": "Zn2Al", "space_group": "I4/mmm", "property": "electric field gradients and quadrupole couplings", "method": {"name": "r²SCAN", "program": "dft", "known_error": "In our tests on 74 crystals, 83 quadrupole couplings of various elements lay typically 10% from the measured ones, and within 25% four times in five, though small ones can be far off."}, "notes": ["The gradients are for atoms at rest. Vzz is the tensor's principal value of largest size. A coupling is the size of eQVzz/h, for the isotope's tabulated quadrupole moment Q (Stone, IAEA, INDC(NDS)-0833, 2021)."], "caution": "Some of these results are doubtful; see the notes after them.", "values": {"sites": {"Zn": {"Vzz_1e21_V_per_m2": -0.55, "asymmetry": 0.0, "isotope": "67Zn", "quadrupole_coupling_size_MHz": 1.62, "highest_NQR_line_MHz": 0.485}, "Al": {"Vzz_1e21_V_per_m2": 0.65, "asymmetry": 0.0, "Vzz_axis": "along c", "isotope": "27Al", "quadrupole_coupling_size_MHz": 2.29, "highest_NQR_line_MHz": 0.686}}}, "structure": {"cell": {"a": 2.772, "c": 11.725}, "sites": [["Zn", "4e", 0, 0, 0.3313], ["Al", "2a", 0, 0, 0]], "relaxed_in": "r²SCAN", "starting_structure": "a calculated one from the Alexandria database"}, "ground_state": {"method": "r²SCAN", "program": "dft", "energy_above_hull_meV_per_atom": 39, "magnetic_order": "none"}, "notes_on_the_results": {"notes": ["At Al, a coarser mesh of k-points changes the gradient by 6%.", "By Löwdin's projections, Al's p orbital along the axis of Vzz holds 1.08 electrons, and the two across it 0.85 each on average. These counts move charge from anions to cations, so they compare only between sites with like neighbours, and to about 0.03 electron. In our tests such counts followed large changes of a gradient, but not always those of about 10%.", "At Zn, a coarser mesh of k-points may change the gradient by up to a quarter, or by 0.04 × 10²¹ V/m² where it is small."]}, "run_times": {"this_property": ["r²SCAN single point with electric field gradients (3 atoms, 24,696 k-points): 12 s on 16 vCPUs (Intel Xeon).", "r²SCAN single point with electric field gradients (3 atoms, 9,000 k-points): 15 s on 4 vCPUs (Intel Xeon).", "r²SCAN single point (3 atoms, 4,608 k-points): 12 s on 4 vCPUs (Intel Xeon).", "Together these used 5.0 vCPU-minutes."]}}